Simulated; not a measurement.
{"series": "Films of Ag2ScAl (Heusler) with diffuse faces", "what_changes": "the face and the current's direction", "about": "These values are gathered from the members' own records, and the series may have further members that aren't given here. A pair of members is compared in the methods that have both. The methods disagree on it if two put it in opposite orders, each by more than any stated margin, and it's otherwise too close to tell if one is within that margin. Signs are counted likewise. A percentage is null where the mean size is within the margin. Agreement between methods doesn't show that they're right.", "quantities": [{"quantity": "the resistivity at 10 nm and 295 K, in µΩ cm", "methods_and_checks": ["Plane-wave PAW DFT, on perfect crystals, each at its functional's own 0 K lattice. Each film or square line is a flawless single crystal at 295 K, with the bulk's bands, and with walls that are assumed to scatter every electron diffusely. Grain boundaries, liners, surface states and confinement are left out, so the narrowest widths only show that model's limit. It's solved in the relaxation-time approximation, in which each state takes the transport time of the nearest patch of the Fermi surface in the bulk's full Boltzmann solution for scattering by phonons. A mean is over 192 evenly spread orientations, as for long grains in series. This model passed its lab check on elemental metals' films. With diffuse faces the main method differed from 16 measured rises in resistivity of thin single-crystal films, of 6 elemental metals and nearly all from one laboratory, by 39% on average (12 too low), where our limit for passing is 50%, and gave about half of the one magnet's. It differed from 12 less certain values by a factor of 1.5 on average. An earlier study of this model missed a stricter limit on more films. Lines are unchecked. No compound has a firm check. The indices count a conventional cell whose a, b and c are 6.56, 6.56 and 6.56 Å."], "members": [{"member": "(001), with the current along [110]", "r²SCAN": 22.2, "PBEsol": 22.5, "RPBE": 24.7, "r²SCAN with spin–orbit coupling": 22.6}, {"member": "(001), with the current at right angles to [110]", "r²SCAN": 22.2, "PBEsol": 22.5, "RPBE": 24.7, "r²SCAN with spin–orbit coupling": 22.6}, {"member": "(110), with the current along [1-10]", "r²SCAN": 26.2, "PBEsol": 26.4, "RPBE": 28.3, "r²SCAN with spin–orbit coupling": 26.7}, {"member": "(110), with the current at right angles to [1-10]", "r²SCAN": 21.4, "PBEsol": 21.8, "RPBE": 23.9, "r²SCAN with spin–orbit coupling": 21.8}, {"member": "(111), with the current along [10-1]", "r²SCAN": 26.4, "PBEsol": 26.4, "RPBE": 28.6, "r²SCAN with spin–orbit coupling": 26.8}, {"member": "(111), with the current at right angles to [10-1]", "r²SCAN": 26.4, "PBEsol": 26.4, "RPBE": 28.6, "r²SCAN with spin–orbit coupling": 26.8}], "agreement": {"margin": 0.2, "all methods": {"on_each_member's_sign": {"agree": 6, "disagree": 0}, "on_each_pair's_order": {"agree": 11, "disagree": 0, "too_close_to_tell": 4}}, "PBEsol against r²SCAN": {"on_each_member's_sign": {"agree": 6, "disagree": 0}, "on_each_pair's_order": {"agree": 11, "disagree": 0, "too_close_to_tell": 4}, "mean_difference": 0.2, "mean_absolute_difference_as_percent_of_the_mean_size": 0.8, "mean_absolute_difference_in_changes_between_members_as_percent_of_their_mean_size": 7.2}, "RPBE against r²SCAN": {"on_each_member's_sign": {"agree": 6, "disagree": 0}, "on_each_pair's_order": {"agree": 11, "disagree": 0, "too_close_to_tell": 4}, "mean_difference": 2.33, "mean_absolute_difference_as_percent_of_the_mean_size": 9.7, "mean_absolute_difference_in_changes_between_members_as_percent_of_their_mean_size": 7.7}, "r²SCAN with spin–orbit coupling against r²SCAN": {"on_each_member's_sign": {"agree": 6, "disagree": 0}, "on_each_pair's_order": {"agree": 11, "disagree": 0, "too_close_to_tell": 4}, "mean_difference": 0.417, "mean_absolute_difference_as_percent_of_the_mean_size": 1.7, "mean_absolute_difference_in_changes_between_members_as_percent_of_their_mean_size": 1.2}}}]}